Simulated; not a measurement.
{"formula": "Cs3RbTl2F6", "space_group": "C2/m", "property": "electric field gradients and quadrupole couplings", "method": {"name": "r²SCAN", "program": "dft", "known_error": "In our tests on 74 crystals, 83 quadrupole couplings of various elements lay typically 10% from the measured ones, and within 25% four times in five, though small ones can be far off."}, "notes": ["The gradients are for atoms at rest. Vzz is the tensor's principal value of largest size. A coupling is the size of eQVzz/h, for the isotope's tabulated quadrupole moment Q (Stone, IAEA, INDC(NDS)-0833, 2021). A site's number counts its element's sites in the structure's order.", "Spin–orbit coupling is left out, which can move the gradients at and beside Tl. In our tests it moved some heavy elements' by next to nothing, and Bi's in Bi₂Se₃ by over half.", "We haven't compared a gradient at Tl with measurement, so the known error doesn't cover it.", "The remaining notes are on the crystal's structure and ground state.", "Without spin–orbit coupling, the gap in r²SCAN of a halide of Tl or Pb is typically about 10% too narrow.", "With spin–orbit coupling a gap in r²SCAN is usually too narrow, so it needn't be nearer the real one than the gap without."], "values": {"sites": {"Cs1": {"Vzz_1e21_V_per_m2": -5.92, "asymmetry": 0.39, "isotope": "133Cs", "quadrupole_coupling_size_MHz": 0.491, "highest_NQR_line_MHz": 0.104}, "Cs2": {"Vzz_1e21_V_per_m2": -5.1, "asymmetry": 0.16, "isotope": "133Cs", "quadrupole_coupling_size_MHz": 0.423, "highest_NQR_line_MHz": 0.09}, "Rb": {"Vzz_1e21_V_per_m2": 2.86, "asymmetry": 0.3, "Vzz_axis": "at 55° to its shortest bond (to F)", "isotope": "87Rb", "quadrupole_coupling_size_MHz": 9.25, "highest_NQR_line_MHz": 4.69}, "Tl": {"Vzz_1e21_V_per_m2": 3.54, "asymmetry": 0.0}, "F1": {"Vzz_1e21_V_per_m2": -1.11, "asymmetry": 0.15}, "F2": {"Vzz_1e21_V_per_m2": -0.24, "asymmetry": 0.68}, "F3": {"Vzz_1e21_V_per_m2": 1.35, "asymmetry": 0.01}}}, "structure": {"cell": {"a": 17.868, "b": 4.099, "c": 8.204, "beta": 103.32}, "sites": [["Cs", "2a", 0, 0, 0], ["Cs", "4i", 0.3326, 0, 0.6694], ["Rb", "2c", 0, 0, 0.5], ["Tl", "4i", 0.3338, 0, 0.1673], ["F", "4i", 0.1629, 0, 0.5913], ["F", "4i", 0.1704, 0, 0.0697], ["F", "4i", 0.4946, 0, 0.2583]], "relaxed_in": "r²SCAN", "starting_structure": "a calculated one from the Alexandria database"}, "ground_state": {"method": "r²SCAN", "program": "dft", "energy_above_hull_meV_per_atom": 32, "magnetic_order": "none"}, "run_times": {"this_property": ["r²SCAN single point with electric field gradients (12 atoms, 135 k-points): 10 s on 4 vCPUs (AMD EPYC)."]}}